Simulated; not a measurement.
{"formula": "Ca4Si2O7F2", "space_group": "P2_1/c", "property": "point defect", "of": {"defect": "Mn on Ca's site", "site": ["Ca", "4e", 0.0296, 0.0847, 0.3159]}, "method": {"name": "DD-RSH-CAM supercell at one k-point, with the atoms held where r²SCAN left them after a search in PBEsol, and corrected for its size", "program": "VASP 6.6.1, with our DFT code for the band gap and the permittivities, and pydefect 0.10.1 for the correction", "known_error": "Only four levels of V to Ni in semiconductors were checked, which were 0.5 eV from measured ones on average and up to 1.2."}, "notes": ["Charges from +3 to −3 were calculated, in a supercell of 120 atoms whose images lie 11.0 Å apart. There, at one mean-value k-point, away from Γ, VASP relaxed 45 defect structures with PBEsol, and then, with r²SCAN, the best at each charge that the defect held. A relaxation stops, often at its first step in the second functional, once it is predicted to gain under 4 meV more in the first or 8 meV in the second, and that gain is counted. One that runs out of steps may have up to 50 meV left. The size correction (after Kumagai and Oba) uses a static permittivity of 7.8 to 9.0 by axis. Of two sites it is on the one that is lowest at a charge of +3, by 2.05 eV in PBEsol. Its other charges were started only there, and on another site its levels may differ. Of the four sites that Ca has, only three were calculated.", "Only the nearest neighbours are listed, so longer bonds may be left out.", "The remaining notes are on the crystal's structure and ground state.", "The gap in r²SCAN is typically 20 to 30% too narrow, by our tests."], "caution": "Some of these results are doubtful; see the notes after them.", "structure": {"cell": {"a": 7.524, "b": 10.527, "c": 10.88, "beta": 109.5}, "sites": [["Ca", "4e", 0.0296, 0.0847, 0.3159], ["Ca", "4e", 0.1639, 0.6326, 0.586], ["Ca", "4e", 0.3298, 0.1351, 0.9239], ["Ca", "4e", 0.4703, 0.5964, 0.2007], ["Si", "4e", 0.227, 0.194, 0.6326], ["Si", "4e", 0.3477, 0.6918, 0.8778], ["O", "4e", 0.0887, 0.2358, 0.4904], ["O", "4e", 0.2184, 0.0467, 0.67], ["O", "4e", 0.2291, 0.2187, 0.2559], ["O", "4e", 0.2209, 0.7195, 0.2599], ["O", "4e", 0.3024, 0.5447, 0.8374], ["O", "4e", 0.3612, 0.7324, 0.0242], ["O", "4e", 0.4363, 0.2292, 0.6209], ["F", "4e", 0.0748, -0.0005, 0.8968], ["F", "4e", 0.4274, 0.505, 0.6003]], "relaxed_in": "r²SCAN", "starting_structure": "a measured one from the Crystallography Open Database"}, "values": {"host_band_gap_eV": 8.92, "stable_charges": [3, 1, 0], "further_charges_may_be_stable": true, "transition_levels": [{"charges": "+3/+1", "above_valence_band_eV": 0.81, "below_conduction_band_eV": 8.11}, {"charges": "+1/0", "above_valence_band_eV": 2.9, "below_conduction_band_eV": 6.01}]}, "ground_state": {"method": "r²SCAN", "program": "our DFT code", "energy_above_hull_meV_per_atom": 0, "magnetic_order": "none"}, "notes_on_the_results": {"notes": ["VASP then ran DD-RSH-CAM on eight of the defect's structures and on the perfect cell, with the atoms held. Those are the states that were stable in r²SCAN or might become so, with any other spin that lay lowest in PBEsol but that neither of the two could hold, and the hybrid hasn't tested any other charge. The valence-band top is the perfect cell's highest level, moved by r²SCAN's step from its k-point to the true top, and the gap of 8.9 eV is DD-RSH-CAM's by our DFT code. DD-RSH-CAM's share of exact exchange falls from 100% at short range to 38% at long range, which is the inverse of the crystal's electronic permittivity, and is half way between at 0.3 Å.", "As the Fermi level rises through the gap, the defect's charge goes from +3 to +1, then 0. (+3/+1) lies 0.81 eV above the valence-band top and 8.11 eV below the conduction-band bottom. It takes more than one electron at once, but there the charge +2 lies 0.05 eV higher, so near that a negative U isn't shown. (+1/0) lies 2.90 eV above the valence-band top and 6.01 eV below the conduction-band bottom. No negative state was found to be stable in the gap (though the crossing (0/−1) lies only 0.08 eV inside the conduction band).", "Counting from the valence-band top, the study from r²SCAN's energies, in HSE06's gap of 6.5 eV, has (+2/+1) at 1.11 eV; (+1/0) at 2.42 eV. That puts (+2/+1) 5.34 eV and (+1/0) 4.03 eV below HSE06's conduction-band bottom.", "At a charge of +3, with four unpaired electrons and 70% of the atoms' spin on one Mn, it has 5 O at 1.88 to 1.98 Å and 1 F at 2.00 Å, where Ca had 5 O at 2.28 to 2.41 Å and 1 F at 2.36 Å, and 2 O atoms have moved 0.8 to 1.0 Å towards the defect's site. At a charge of +1, with four unpaired electrons and 97% of the atoms' spin on one Mn, it has 5 O at 1.95 to 2.53 Å and 1 F at 2.26 Å, where Ca had 5 O at 2.28 to 2.41 Å and 1 F at 2.36 Å, and 2 O atoms have moved 0.8 Å towards the defect's site. At a charge of 0, with five unpaired electrons and 98% of the atoms' spin on one Mn, it has 5 O at 2.14 to 2.34 Å and 1 F at 2.32 Å, where Ca had 5 O at 2.28 to 2.41 Å and 1 F at 2.36 Å.", "At a charge of +3, DD-RSH-CAM leaves a force of 3.8 eV/Å, net of any in the perfect cell, on an atom, so that state might gain up to some tenths of an eV by relaxing.", "At a charge of +3 at least one starting structure didn't settle, or rearranged the whole cell, and is left out. It didn't settle on every site, so a lower one may have been missed. Where Mn has a partly filled d or f shell, its levels are less sure, since its structures and spins come from semilocal functionals, and a hybrid too can misplace such a shell.", "In the study in r²SCAN, the last hole at a charge of +3 is bound hardly more deeply, if at all, than one that traps itself in the perfect crystal, which gains 1.17 eV with its self-interaction avoided. So it may belong or pass to the host, and that charge may not be stable. In our tests on nine oxides of Zn, Cd or main-group metals, DD-RSH-CAM's gap was always wider than the measured one, by 0.7 eV on average. So this gap may be too wide, and levels may lie nearer one edge or both than is given."]}, "run_times": {"this_property": ["Our DFT code, r²SCAN DFPT permittivity and Born charges with their ground state (60 atoms, 20 k-points, further k-points of its own for the field's response): 63 s on 16 vCPUs (AMD EPYC).", "Our DFT code, RPA@r²SCAN dielectric matrix at one q-point with its ground state (60 atoms, 1 k-point, 3,388 empty bands, 100 eV screening cutoff): 3.4 min on 16 vCPUs (AMD EPYC).", "Our DFT code, DD-RSH-CAM single point (60 atoms, 6 k-points): 2.7 min on 32 vCPUs (AMD EPYC).", "Our DFT code, DD-RSH-CAM's screened stand-in single point with band energies (60 atoms, 6 k-points, bands at 1 k-point): 3.6 min on 32 vCPUs (AMD EPYC).", "Our DFT code, r²SCAN single point (60 atoms, 20 k-points): 13 s on 16 vCPUs (AMD EPYC).", "Our DFT code, HSE06 single point with band energies (60 atoms, 6 k-points, bands at 1 k-point): 3.2 min on 32 vCPUs (AMD EPYC).", "Our DFT code, r²SCAN single point with band energies (60 atoms, 24 k-points, bands at 4 k-points): 23 s on 16 vCPUs (AMD EPYC).", "Our DFT code, r²SCAN DFPT Γ-point phonons, permittivity and Born charges with their ground state (60 atoms, 20 k-points, further k-points of its own for the field's response): 6.3 min on 16 vCPUs (AMD EPYC).", "pydefect, finite-size charge corrections, 54 runs: 2 to 4 s each on 4 vCPUs, summing to 2.5 min.", "Its runs, timed or not, include those on the perfect crystal, and the semilocal search for the defect's structures."]}}